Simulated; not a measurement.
{"formula": "SrLa2Mn2O7", "space_group": "I4/mmm", "property": "optical response and colour of a metal", "method": {"name": "r²SCAN+U (U = 1.7 eV on Mn)", "program": "dft", "known_error": "In our tests on 21 metals, its reflectance near 633 nm missed the measured one by 4 percentage points in the median, but by 19 to 28 in copper, TiN and AuAl₂, and in an earlier test by 38 in VN."}, "notes": ["The spectrum is that of independent particles, without local fields or spin–orbit coupling. The free electrons' damping isn't calculated, but taken as 0.1 eV. The transitions between bands are smeared by 0.1 eV, and their lifetimes, which would smooth peaks and dips, are left out.", "A reflectance is a flat surface's at normal incidence, and the colour is that of its mirror reflection in daylight. They and ε are means over polarisations. The film is free-standing and has that mean ε, and the sunlight is AM1.5G. The sphere is far smaller than the wavelength, and a value for a range is a mean over photon energy. The dip is the lowest clear local minimum from 390 to 750 nm, and its place is only rough.", "These are the figures of the magnetic order that is given, and can change much with that order. The plasma energy and colour can be far off if the moments are false. r²SCAN+U misplaces the f levels of La, so the transitions from or to them are unreliable.", "The lowest plasmon is taken as the first energy at which ε₁ rises through zero with an ε₂ under 2, or under 5 if that zero is sharp. The strongest peak of energy loss can lie far higher. Over 8 eV ε₁ often grazes zero, so the plasmon can be many eV wide, and another zero could have counted. Its energy hasn't been tested against measurement.", "The remaining notes are on the crystal's structure and ground state.", "r²SCAN+U can choose the wrong magnetic order, or give one to a crystal that really has none."], "caution": "The crystal's structure or ground state is in some doubt; see the notes after the results.", "structure": {"cell": {"a": 3.895, "c": 20.612}, "sites": [["Sr", "2a", 0, 0, 0], ["La", "4e", 0, 0, 0.1808], ["Mn", "4e", 0, 0, 0.4044], ["O", "2b", 0, 0, 0.5], ["O", "4e", 0, 0, 0.2954], ["O", "8g", 0, 0.5, 0.1023]], "relaxed_in": "r²SCAN+U (U = 1.7 eV on Mn)", "starting_structure": "a guess, made by putting other elements into another crystal's structure, and relaxing or resizing it with learned potentials"}, "values": {"unscreened_plasma_energy_of_free_electrons_eV": 2.26, "least_unscreened_plasma_energy_over_polarisations_eV": 0.24, "polarisation_of_plasmon_and_onset": "across c", "lowest_plasmon_eV": 11.76, "interband_onset_eV": null, "reflectance_percent": {"450 nm": 9, "550 nm": 7, "633 nm": 14, "650 nm": 15}, "permittivity_at_633_nm": {"ε1": 1.7, "ε2": 2.6}, "dip_in_reflectance": {"wavelength_nm": 550, "reflectance_percent": 7}, "interband_ε2": {"0.5 eV": 3.0, "0.75 eV": 3.9, "1 eV": 2.6, "1.25 eV": 3.1, "1.5 eV": 9.6, "2 eV": 2.6, "3 eV": 0.85, "5 eV": 1.3}, "colour_CIELAB": {"L*": 37, "a*": 12, "b*": 2, "C*": 12}, "sunlight_absorbed_by_an_opaque_piece_percent": 76, "daylight_through_a_10_nm_film_percent": 83, "width_of_hyperbolic_range_eV": 0.65, "absorption_of_a_small_sphere_in_water_um2_per_um3": {"400 to 700 nm": 11, "700 to 1350 nm": 15}, "mean_interband_ε2_from_800_to_2500_nm": 4.1}, "ground_state": {"method": "r²SCAN+U", "program": "dft", "energy_above_hull_meV_per_atom": 5, "magnetic_order": "ferromagnetic", "kind_of_order_is_decided_in_this_method": false}, "notes_on_the_results": {"notes": ["The free electrons' plasma energy is 2.26 eV (2.8 across c and 0.2 along c). The plasmon is given for light polarised across c, where the crystal conducts best. That polarisation's ε₁ first rises through zero at 1.21 eV, but with an ε₂ of 2.6 that is too damped to count as a plasmon. With such a loss a zero counts only if its width is under a fifth of its energy, and this one's width is 0.59 eV. The lowest zero that is sharp, or has little loss, is the plasmon at 11.76 eV. By axis, the lowest plasmons are: none under 8 eV (a zero at 1.21 eV is too damped) across c and 1.88 eV along c.", "Up to 8 eV, the mean ε₂ of the transitions between bands has local peaks of 4.1 at 0.8 eV, 9.9 at 1.5 eV, 1.0 at 3.4 eV and 4.7 at 5.8 eV. For light polarised across c, the ε₂ of the transitions between bands is already over 1 at 0.3 eV, the lowest energy that is looked at, so no onset is given. But it falls under 1 higher up. Counting only energies below 5 eV, it stays there longest from 2.22 eV, and that stretch ends at 4.76 eV. A clear window, in which it stays under 1 just above the plasmon, is looked for only where the plasmon lies under 5 eV.", "Between 0.5 and 5 eV, a small sphere of it in water absorbs with its most prominent peak at 1.77 eV, where its cross-section for each volume is 26 μm² per μm³ and ε is −2.7 + 3.3i for the polarisation that absorbs most. The sphere's plasmon needs ε₁ near −3.5 and a small ε₂.", "From 0.3 eV, the lowest energy that is looked at, to 0.95 eV the crystal is hyperbolic: ε₁ is negative for one polarisation and positive for another, and in both larger in size than ε₂. The loss matters least at 0.35 eV, where ε is −48 + 19i across c and 11 + 0.80i along c. Its upper end is set by the negative ε₁, and just beyond it ε is −3.2 + 3.3i across c.", "The remaining notes are on the crystal's structure and ground state.", "The magnetic order is undecided, since the lowest states are too close to rank with confidence.", "The Mn ions lie on a symmetry axis and, by a rough count from the net moment, may have their d level partly filled, and no run started from a Jahn–Teller distortion that alternates from ion to ion. So r²SCAN+U could have missed a gap that needs such a distortion, or an order of the orbitals or charges.", "The crystal comes out as a metal with its U, which suits insulators: a U favours moments, and an order of charges or orbitals that would open a gap can be missed."]}, "run_times": {"this_property": ["r²SCAN+U single point with independent-particle optics (12 atoms, 784 k-points, 89 empty bands, spin-polarised): 37 min on 16 vCPUs (AMD EPYC)."]}}